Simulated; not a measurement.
{"formula": "Ba2MgSi2O7", "space_group": "P-42_1m", "property": "relaxed structure and formation energy", "method": {"name": "r²SCAN", "program": "dft", "known_error": "On oxides and halides in our tests, it missed measured formation enthalpies by 0.07 eV per atom and volumes by 1% on average. Its competing phases and elements may have used any of our builds. Put on one zero, their energies agreed within 0.13 meV per atom in nine of ten, but about one magnetic run in fifty ended in another state."}, "notes": ["A learned potential took the relaxation's first steps, and DFT finished it. No distortion of lower symmetry was looked for, except any that an order of spins or orbitals brings, so the crystal may be unstable against one.", "The hull is built from a list of measured and predicted phases of these elements, in the same method. Most of those were relaxed by a learned potential and then loosely by DFT, which in a few left the potential's cell as it was.", "A label such as O1 counts that element's sites, in the structure's order.", "The formation energy is relative to bcc Ba, hcp Mg, diamond Si and O₂ molecules.", "The gap in r²SCAN is typically 20 to 30% too narrow, by our tests."], "values": {"formation_energy_eV_per_atom": -3.221, "energy_above_hull_meV_per_atom": 0, "cohesive_energy_eV_per_atom": 6.14, "band_gap_eV": 5.2, "gap_is_direct": false, "least_direct_gap_eV": 5.31, "density_g_per_cm3": 4.24, "volume_Å3_per_atom": 15.25, "magnetic_order": "none", "dimensions_of_bonding": 3, "is_polar": false, "nearest_neighbours_Å": {"Si–O": 1.61, "Mg–O": 1.97, "Ba–O": 2.66}, "neighbours": {"Ba": "8 O at 2.66 to 2.93 Å", "Mg": "4 O at 1.97 Å [MgO₄ tetrahedron, angles 104 to 122°]", "Si": "4 O (1 at 1.61, 2 at 1.63 and 1 at 1.67 Å) [SiO₄ tetrahedron, angles 104 to 115°]", "O1": "2 Si at 1.67 Å (145° apart) and 2 Ba at 2.78 Å", "O2": "1 Si at 1.61 Å and 3 Ba (1 at 2.66 and 2 at 2.83 Å)", "O3": "1 Si at 1.63 Å, 1 Mg at 1.97 Å and 2 Ba at 2.72 and 2.93 Å"}, "shortest_distances_of_other_pairs_Å": {"Si–Si": 3.19, "Mg–Si": 3.2, "Ba–Si": 3.34, "Ba–Ba": 3.83}, "lowest_mixture_of_other_formulas": [{"formula": "BaSiO3", "space_group": "C2/c", "share_of_atoms": 0.417, "formation_energy_eV_per_atom": -3.243, "structure_is_from": "the Materials Project"}, {"formula": "Ba3MgSi2O8", "space_group": "P-3", "share_of_atoms": 0.389, "formation_energy_eV_per_atom": -3.221, "structure_is_from": "the Materials Project"}, {"formula": "Mg2SiO4", "space_group": "Pnma", "share_of_atoms": 0.194, "formation_energy_eV_per_atom": -3.079, "structure_is_from": "the Materials Project"}], "energy_above_that_mixture_meV_per_atom": -18}, "measured": ["Measured on Ba2MgSi2O7 (phase not stated): band gap 7.44 eV (approximate, host of Eu-doped phosphor, photoluminescence excitation).", "Measured on Ba2MgSi2O7 (phase not stated): density 4.26 g/cm³ (Eu-doped)."], "structure": {"cell": {"a": 8.214, "c": 5.424}, "sites": [["Ba", "4e", 0.1648, 0.6648, 0.4899], ["Mg", "2a", 0, 0, 0], ["Si", "4e", 0.3629, 0.8629, 0.0448], ["O", "2c", 0, 0.5, 0.8616], ["O", "4e", 0.3593, 0.8593, 0.7487], ["O", "8f", 0.0778, 0.1944, 0.8226]], "relaxed_in": "r²SCAN", "before_relaxation": {"source": "a calculated one from the Materials Project", "space_group": "P-42_1m", "cell": {"a": 8.215, "c": 5.429}, "sites": [["Ba", "4e", 0.1648, 0.6648, 0.4899], ["Mg", "2a", 0, 0, 0], ["Si", "4e", 0.3631, 0.8631, 0.0441], ["O", "2c", 0, 0.5, 0.8629], ["O", "4e", 0.3596, 0.8596, 0.7484], ["O", "8f", 0.0775, 0.1947, 0.8242]]}}, "notes_on_the_results": {"notes": ["Through its 8 O, Ba shares a face with 1 Ba, edges with 4 Ba and 3 Si, and corners with 4 Mg and 3 Si. Through its 4 O, Mg shares corners with 8 Ba and 4 Si. Through its 4 O, Si shares edges with 3 Ba, and corners with 3 Ba, 2 Mg and 1 Si (Si–O–Si 145°).", "Another structure of this formula, one from the Materials Project in space group C2/c, lies 1 meV per atom above the crystal, which counts as a tie, and its volume is about 2% smaller.", "The relaxed crystal is itself among the listed phases, one from the Materials Project, and the Materials Project or the COD lists a sample in its space group.", "No moments survive from a start with parallel spins.", "The band gap is indirect, from a point near k = (0.39, 0.06, 0.5) to Γ. The least direct gap lies at Γ. Here k is in the reciprocal axes of the conventional cell."]}, "run_times": {"relaxation_and_ground_state": ["r²SCAN single point (24 atoms, 24 k-points, spin-polarised): 13 s on 4 vCPUs (AMD EPYC).", "r²SCAN single point (24 atoms, 175 k-points): 7 s on 16 vCPUs (AMD EPYC).", "r²SCAN relaxation (24 atoms, 24 k-points, 5 steps): 12 s on 4 vCPUs (AMD EPYC).", "r²SCAN single point with band energies (24 atoms, 24 k-points, bands at 39 k-points): 10 s on 16 vCPUs (AMD EPYC).", "r²SCAN single point with band energies (24 atoms, 24 k-points, bands at 12 k-points): 20 s on 4 vCPUs (AMD EPYC).", "Together these used 7.5 vCPU-minutes."]}}